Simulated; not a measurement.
{"formula": "Dy2O3", "space_group": "Ia-3", "property": "relaxed structure and ground state", "method": {"name": "RPBE", "program": "our DFT code", "in_general": "The crystal is relaxed with density functional theory in our DFT code, a plane-wave PAW code, using RPBE, a GGA functional, with spin. DFT starts from a learned potential's guess (PET-MAD or PET-OMat) where that lies near the starting structure, and from the starting structure too where the guess goes far. A few collinear magnetic orders are tried wherever a moment survives, and the relaxation keeps the starting symmetry unless such an order lowers it. All this is at 0 K, for perfectly ordered crystals, without zero-point energy, spin–orbit coupling, a Hubbard U or long-range dispersion forces.", "caveats": ["Holding 4f in the core can leave false steps in formation energy against La and Lu, which keep it in the valence. We haven't measured them in RPBE. A frozen 4f shell overstates the lanthanides' contraction. In our r²SCAN tests against measured cells, insulators' volumes were typically 2% too large with Pr or Nd and 1 to 2% too small with Dy to Tm, against 0.5% too large with Y, La or Lu.", "Our PAW files hold the 4f electrons of Dy in the core, as those of a trivalent ion, so its 4f moments and levels are left out unless a method treats that shell by name."]}, "notes": ["Dy is calculated as trivalent, with its 4f electrons held in the core, so their moment and levels are left out. Its PAW file is pslibrary's, regenerated by Quantum ESPRESSO 7.5's atomic code with an added f projector that was set by agreement with VASP.", "Holding 4f in the core can leave false steps in formation energy against La and Lu, which keep it in the valence. We haven't measured them in RPBE. A frozen 4f shell overstates the lanthanides' contraction. In our r²SCAN tests against measured cells, insulators' volumes were typically 2% too large with Pr or Nd and 1 to 2% too small with Dy to Tm, against 0.5% too large with Y, La or Lu."], "structure": {"cell": {"a": 10.763}, "sites": [["Dy", "8a", 0, 0, 0], ["Dy", "24d", 0.2827, 0, 0.25], ["O", "48e", 0.0986, 0.141, 0.6296]], "relaxed_in": "RPBE", "starting_structure": "a calculated one from the Materials Project", "before_relaxation": {"space_group": "Ia-3", "cell": {"a": 10.665}, "sites": [["Dy", "8a", 0, 0, 0], ["Dy", "24d", 0.2821, 0, 0.25], ["O", "48e", 0.0989, 0.1411, 0.6293]]}}, "values": {"volume_Å3_per_atom": 15.58, "density_g_per_cm3": 7.95, "formation_energy_eV_per_atom": -3.401, "band_gap_eV": 4.01, "least_direct_gap_eV": 4.03, "magnetic_order_without_4f_moments": "none"}, "notes_on_the_results": {"notes": ["Relaxed Dy₂O₃: space group Ia-3, 40 atoms in the primitive cell, 15.58 Å³ per atom, 7.95 g/cm³", "Neighbours: Dy1 has 6 O at 2.32 Å [DyO₆ octahedron, angles 80 to 100°]. Dy2 has 6 O (2 at 2.28, 2 at 2.30 and 2 at 2.37 Å). O has 4 Dy at 2.28 to 2.37 Å. The shortest Dy–Dy distance is 3.56 Å.", "Formation energy: −3.401 eV per atom, from hcp Dy (space group P6_3/mmc) and O₂ molecules.", "Magnetism: no moments survive from a start with parallel spins. Dy's 4f moment is left out, since its 4f electrons are held in the core.", "Band gap (RPBE): 4.01 eV, indirect, from a point near k = (0.4, 0, 0) to Γ. At their nearest, the two edges' k-points lie 0.23 Å⁻¹ apart. The least direct gap is 4.03 eV, at Γ. Here k is in the reciprocal axes of the conventional cell."]}, "run_times": {"this_calculation": ["The learned potential PET-OMat, first guess at the structure, which DFT may not use (40 atoms): 10 s on 4 vCPUs (Intel Xeon).", "Our DFT code, RPBE single point, 2 runs (40 atoms): 15 s (4×4×4 k-mesh) and 24 s (3×3×3 k-mesh, spin-polarised) on 4 vCPUs (AMD EPYC).", "Our DFT code, RPBE relaxation (40 atoms, 3×3×3 k-mesh, 6 steps): 18 s on 16 vCPUs (AMD EPYC).", "Our DFT code, RPBE single point with band energies, 2 runs (40 atoms, 3×3×3 k-mesh): 10 s (bands at 12 k-points) and 12 s (bands at 26 k-points) on 16 vCPUs (AMD EPYC).", "Together these used 14 vCPU-minutes."]}}